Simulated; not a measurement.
{"formula": "CuMg30AlO32", "space_group": "P4/mmm", "property": "band gap under pressure", "method": {"name": "r²SCAN, from cells of slightly less and more volume with the shape and atoms relaxed, at 0 K", "program": "dft", "known_error": "In our tests of r²SCAN on nine mostly stiff crystals without moments, the gap's dE/d ln V was on average 1.0 eV from the measured one and its dE/dP 7 meV per GPa, though a soft crystal's error per GPa can be many times that."}, "notes": ["The remaining notes are on the crystal's structure and ground state.", "r²SCAN binds monovalent Cu in oxides too weakly against divalent Cu and the metal, by about 0.1 eV for each Cu atom in our test against measurement. So it makes Cu₂O unstable against CuO and Cu, though the real one is stable.", "r²SCAN puts Cu's and Ag's filled d levels too high, so such a compound's gap is typically 0.8 to 1.5 eV too narrow, and can close."], "caution": "The crystal's structure or ground state is in some doubt; see the notes after the results.", "structure": {"cell": {"a": 8.395, "c": 8.43}, "sites": [["Cu", "1a", 0, 0, 0], ["Mg", "1c", 0.5, 0.5, 0], ["Mg", "1d", 0.5, 0.5, 0.5], ["Mg", "2e", 0, 0.5, 0.5], ["Mg", "2f", 0, 0.5, 0], ["Mg", "4j", 0.2481, 0.2481, 0], ["Mg", "4k", 0.2501, 0.2501, 0.5], ["Mg", "8s", 0.2481, 0, 0.2468], ["Mg", "8t", 0.2496, 0.5, 0.2489], ["Al", "1b", 0, 0, 0.5], ["O", "2g", 0, 0, 0.2806], ["O", "2h", 0.5, 0.5, 0.2514], ["O", "4i", 0, 0.5, 0.2539], ["O", "4l", 0.2594, 0, 0], ["O", "4m", 0.2391, 0, 0.5], ["O", "4n", 0.251, 0.5, 0], ["O", "4o", 0.2485, 0.5, 0.5], ["O", "8r", 0.2494, 0.2494, 0.2504]], "relaxed_in": "r²SCAN", "starting_structure": "a calculated one from the Materials Project"}, "values": {"gap_slope_with_pressure_meV_per_GPa": 35.9, "gap_slope_with_log_volume_eV": -6.02, "least_direct_gap_slope_with_log_volume_eV": null, "hydrostatic_bulk_modulus_GPa": 168}, "ground_state": {"method": "r²SCAN", "program": "dft", "energy_above_hull_meV_per_atom": 25, "band_gap_eV": 1.96, "magnetic_order": "none"}, "notes_on_the_results": {"notes": ["With 2% less and more volume (steps of 0.02 in ln V), and the shape and atoms relaxed, the pressure changes by +3.49 and −3.22 GPa, which is a bulk modulus of 168 GPa. Each 1% of volume changes a by 0.33% and c by 0.34%.", "The r²SCAN gap changes by +123 meV when squeezed and by −117 meV when stretched, so dE/d ln V is −6.02 eV and dE/dP is 35.9 meV per GPa.", "The least direct gap is given no slope, since the cell folds the bands of a smaller one.", "The remaining notes are on the crystal's structure and ground state.", "Learned potentials relaxed some other structures of this formula and put them higher, and DFT didn't calculate them, so one may still be lower."]}, "run_times": {"this_property": ["r²SCAN relaxation in a fixed cell, 5 runs (64 atoms, 5×5×5 k-mesh): from 32 s (2 steps) to 3.1 min (4 steps) on 16 vCPUs (Intel Xeon), summing to 5.9 min.", "r²SCAN single point with band energies, 3 runs (64 atoms, 3×3×3 k-mesh, bands at 26 k-points): 14 to 21 s each on 16 vCPUs (Intel Xeon), summing to 53 s.", "Together these used 1.8 vCPU-hours."]}}